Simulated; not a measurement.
{"material": "Pm-3m Ba₃SnO(110) on Immm Ti₃B₄(001)", "family": "joints between two conductors", "design": {"substrate": "Ti3B4", "film": "Ba3SnO", "fit": 1}, "method": "One abrupt interface between two stoichiometric slabs in vacuum, at 0 K, with the film strained to the substrate. Indices are on the axes of each space group's standard setting. Each crystal was relaxed beforehand in r²SCAN+rVV10 in VASP. The learned potential PET-MAD ranked its faces and endings, and with D3 chose the arrangement, and but for magnetic metals and some other magnets set the film's thinning and inner displacements and each slab's far face, which DFT holds as they are. r²SCAN+rVV10 in our DFT code (PAW, 480 eV, dipole correction) relaxed up to 6 Å on each side of the interface, and the same atoms of each slab alone, for up to three pairs of endings. The values are those of the pair with the highest work of separation less the cost of its two cuts, which is the potential's less what the bare slabs gain in DFT.", "check_against_measurements": {"summary": "The works were compared with published values for 30 pairs. The 6 pairs of solid elements, whose values rest on estimated surface energies, were 0.27 J/m² off (root mean square), but the 24 of a metal on a carbide, nitride or boride, mostly measured as liquid drops and then raised by 28% (the median by which the solid metals' calculated surface energies exceed their liquids' measured surface tensions), were 1.3 J/m² too high on average, and their differences hardly beat predicting none (1.15 against 1.26 J/m²). The work functions of 41 faces, nearly all of elements, were 0.31 eV off, and 0.11 eV too low on average. Works between other compounds, and the distance, are unchecked. About a fifth of the library was added after this comparison: most of its magnets, ordered alloys and semimetals, every crystal of over 24 atoms, and those with Pr, Nd or a noble gas.", "properties": {"work of separation": {"bar": "missed, with an error in a change of 1.18 J/m², against a bar of 0.45 and 1.44 for predicting no change", "least_change_taken_as_resolved": "1.45 J/m²"}, "contact potential": {"bar": "missed, with an error in a change of 0.41 eV, against a bar of 0.30 and 0.82 for predicting no change", "least_change_taken_as_resolved": "0.45 eV"}}}, "warnings": ["Nothing tests how far the two crystals would react in time, or whether this interface could be grown. Other faces, endings or oxygen contents can give very different values."], "caution": "Some of these results are doubtful; see the notes after them.", "substrate": {"formula": "Ti3B4", "space_group": "Immm", "lattice_lengths_A": [3.033, 3.254, 13.715], "face": "(001)", "cells_in_the_ending": 1, "outer_planes_before_relaxing": "Ti, B at 0.7 Å, B at 1.7 Å, Ti at 2.5 Å", "on_the_relaxed_bare_face": "each element's outermost atom lies at a depth of 0.0 Å for Ti and 0.7 Å for B", "bare_work_function_eV": 3.82}, "film": {"formula": "Ba3SnO", "space_group": "Pm-3m", "lattice_lengths_A": [5.438, 5.438, 5.438], "face": "(110)", "cells_in_the_ending": 1, "outer_planes_before_relaxing": "Ba, BaSnO at 1.9 Å (the cut goes through a plane of Ba₂, and leaves it partly filled, with Ba)", "on_the_relaxed_bare_face": "each element's outermost atom lies at a depth of 0.0 Å for Ba, 1.4 Å for O and 1.8 Å for Sn", "note": "The lattice lengths are the unstrained crystal's, and the bare levels the strained film's.", "bare_work_function_eV": 1.69}, "fit": "2 cells of Ba₃SnO(110) on 9 of Ti₃B₄(001), with [1-1-1] along [310], in 88.8 Å² and 156 atoms; the film is strained by +3.6% and +2.5% in the plane and −1.5% along its normal", "values": {"work_of_separation_J_per_m2": 0.96, "shortest_distance_across_A": 2.7, "contact_potential_eV": -2.13}, "standard_errors": {"contact_potential_eV": 0.14}, "definitions": {"work_of_separation_J_per_m2": "The energy to part the interface into two relaxed slabs, with the film still strained.", "shortest_distance_across_A": "The shortest distance between an atom of the substrate and one of the film.", "contact_potential_eV": "The film's work function less the substrate's, on the bare faces that join.", "standard_errors": "Rough allowances for tied endings, a field in a slab, charge in r²SCAN's bands or a semimetal's gap on the k-mesh. They aren't statistical, and leave out the method's own error."}, "search": ["the learned potential PET-MAD, with D3's dispersion, relaxed 32 placings, and has a work of separation of 1.20 J/m² for this one", "Ti₃B₄ ends, before relaxing and in one cell of its face, in Ti, B at 0.7 Å, B at 1.7 Å, Ti at 2.5 Å", "Ba₃SnO ends, before relaxing and in one cell of its face, in Ba, BaSnO at 1.9 Å (the cut goes through a plane of Ba₂, and leaves it partly filled, with Ba)"], "other_endings": [], "bonding": "shortest distance across 2.70 Å (Sn–B, the film's atom first); contacts within 1.17 times their covalent radii and 0.7 Å of both atoms' shortest: Sn–Ti 9.0 per nm² at 2.93–3.03 Å, Ba–Ti 7.9 per nm² at 3.33–3.89 Å", "structure": {"cell_A": [[9.1, 3.254, 0.0], [0.0, 9.762, 0.0], [0.0, 0.0, 38.4]], "symbols": "Ti B B Ti B B Ti Ti B B Ti B B Ti Ti B B Ti B B Ti Ti B B Ti B B Ti Ti B B Ti B B Ti Ti B B Ti B B Ti Ti B B Ti B B Ti Ti B B Ti B B Ti Ti B B Ti B B Ti Ti B B Ti B B Ti Ti B B Ti B B Ti Ti B B Ti B B Ti Ti B B Ti B B Ti Ti B B Ti B B Ti Ti B B Ti B B Ti Ti B B Ti B B Ti Ti B B Ti B B Ti Ti B B Ti B B Ti Ba Ba Sn O Ba Ba Ba Sn O Ba Ba Ba Sn O Ba Ba Ba Sn O Ba Ba Ba Sn O Ba Ba Ba Sn O Ba", "substrate_atoms": 126, "positions_from_the_learned_potential_A": [[9.1, 4.88, 6.8], [1.51, 3.25, 7.46], [3.03, 9.76, 8.39], [1.51, 1.63, 9.26], [3.03, 9.76, 10.16], [1.52, 9.76, 11.07], [3.03, 1.63, 11.79], [1.52, 3.25, 13.56], [0.0, 1.63, 14.28], [1.52, 1.62, 15.19], [0.01, 9.76, 16.09], [1.52, 1.62, 16.96], [3.03, 1.62, 17.83], [1.54, 9.73, 18.57], [9.1, 8.14, 6.8], [1.51, 6.51, 7.46], [3.03, 3.25, 8.39], [1.51, 4.88, 9.26], [3.03, 3.25, 10.16], [1.52, 3.26, 11.07], [3.03, 4.88, 11.79], [1.52, 6.51, 13.56], [0.0, 4.89, 14.28], [1.51, 4.89, 15.2], [9.1, 6.51, 16.1], [1.51, 4.91, 16.98], [3.04, 4.89, 17.82], [1.52, 3.26, 18.55], [9.1, 11.39, 6.8], [1.51, 9.76, 7.46], [3.03, 6.51, 8.39], [1.51, 8.14, 9.26], [3.03, 6.51, 10.16], [1.52, 6.51, 11.07], [3.03, 8.14, 11.79], [1.52, 9.76, 13.56], [0.0, 8.13, 14.28], [1.52, 8.13, 15.2], [9.09, 9.76, 16.09], [1.52, 8.11, 16.97], [3.04, 8.11, 17.85], [1.54, 6.52, 18.67], [3.03, 4.88, 6.8], [4.55, 6.51, 7.46], [6.06, 3.25, 8.39], [4.55, 4.88, 9.26], [6.07, 3.25, 10.16], [4.55, 3.26, 11.07], [6.07, 4.88, 11.79], [4.55, 6.51, 13.56], [3.03, 4.88, 14.28], [4.55, 4.89, 15.19], [3.03, 3.26, 16.09], [4.55, 4.89, 16.96], [6.07, 4.88, 17.84], [4.55, 3.26, 18.55], [3.03, 8.14, 6.8], [4.55, 9.76, 7.46], [6.06, 6.51, 8.39], [4.55, 8.14, 9.26], [6.07, 6.51, 10.16], [4.55, 6.51, 11.07], [6.07, 8.14, 11.79], [4.55, 9.76, 13.56], [3.03, 8.13, 14.28], [4.55, 8.13, 15.19], [3.04, 6.51, 16.09], [4.55, 8.12, 16.96], [6.07, 8.13, 17.84], [4.58, 6.49, 18.61], [3.03, 1.63, 6.8], [4.55, 3.25, 7.46], [6.06, 9.76, 8.39], [4.55, 1.63, 9.26], [6.07, 9.76, 10.16], [4.55, 9.76, 11.07], [6.07, 11.39, 11.79], [4.55, 3.25, 13.56], [3.03, 1.63, 14.28], [4.55, 11.39, 15.19], [3.04, 9.75, 16.09], [4.55, 11.39, 16.96], [6.06, 11.4, 17.87], [4.54, 9.76, 18.57], [6.06, 4.88, 6.8], [7.58, 6.51, 7.46], [9.1, 3.25, 8.39], [7.58, 4.88, 9.26], [9.1, 3.25, 10.16], [7.58, 3.26, 11.07], [9.1, 4.88, 11.79], [7.58, 6.51, 13.56], [6.07, 4.88, 14.28], [7.59, 4.88, 15.19], [6.06, 3.25, 16.08], [7.59, 4.87, 16.95], [0.01, 1.61, 17.87], [7.58, 3.27, 18.59], [6.06, 8.14, 6.8], [7.58, 9.76, 7.46], [9.1, 6.51, 8.39], [7.58, 8.14, 9.26], [9.1, 6.51, 10.16], [7.58, 6.51, 11.07], [9.1, 8.14, 11.79], [7.58, 9.76, 13.56], [6.07, 8.14, 14.28], [7.58, 8.14, 15.19], [6.08, 6.51, 16.08], [7.59, 8.15, 16.96], [9.09, 8.16, 17.89], [7.58, 6.49, 18.53], [6.06, 11.39, 6.8], [7.58, 3.25, 7.46], [9.1, 9.76, 8.39], [7.58, 11.39, 9.26], [9.1, 9.76, 10.16], [7.58, 9.76, 11.07], [9.1, 11.39, 11.79], [7.58, 3.25, 13.56], [6.07, 11.39, 14.28], [7.58, 11.39, 15.2], [6.06, 9.76, 16.09], [7.58, 11.39, 16.97], [9.1, 11.38, 17.81], [7.56, 9.78, 18.59], [3.69, 3.17, 31.6], [4.58, 9.32, 30.07], [2.23, 5.95, 29.97], [2.53, 1.56, 30.11], [1.04, 9.13, 28.52], [3.33, 2.65, 27.96], [2.33, 6.11, 26.34], [4.61, 9.36, 26.34], [0.06, 7.74, 26.34], [3.29, 2.86, 24.35], [1.39, 9.44, 24.7], [3.96, 8.29, 22.03], [3.11, 4.8, 20.58], [3.12, 10.71, 22.75], [5.47, 11.7, 21.5], [8.24, 9.68, 31.6], [0.03, 2.81, 30.07], [6.78, 2.7, 29.97], [7.08, 8.06, 30.11], [5.59, 5.88, 28.52], [7.88, 9.15, 27.96], [6.88, 2.86, 26.34], [0.06, 2.86, 26.34], [4.61, 4.48, 26.34], [7.55, 9.51, 24.46], [6.05, 6.08, 24.39], [1.16, 1.56, 21.42], [9.06, 11.42, 20.57], [6.4, 8.04, 22.86], [8.46, 8.1, 21.38]], "relaxed_positions_A": [[9.1, 4.88, 6.8], [1.51, 3.25, 7.46], [3.03, 9.76, 8.39], [1.51, 1.63, 9.26], [3.03, 9.76, 10.16], [1.52, 9.76, 11.07], [3.03, 1.63, 11.79], [1.52, 3.25, 13.56], [0.0, 1.63, 14.28], [1.52, 1.63, 15.2], [0.01, 9.76, 16.1], [1.52, 1.62, 16.97], [3.03, 1.62, 17.85], [1.56, 9.71, 18.57], [9.1, 8.14, 6.8], [1.51, 6.51, 7.46], [3.03, 3.25, 8.39], [1.51, 4.88, 9.26], [3.03, 3.25, 10.16], [1.52, 3.26, 11.07], [3.03, 4.88, 11.79], [1.52, 6.51, 13.56], [-0.0, 4.89, 14.29], [1.51, 4.89, 15.21], [9.1, 6.51, 16.09], [1.51, 4.9, 16.99], [3.03, 4.89, 17.83], [1.5, 3.29, 18.58], [9.1, 11.39, 6.8], [1.51, 9.76, 7.46], [3.03, 6.51, 8.39], [1.51, 8.14, 9.26], [3.03, 6.51, 10.16], [1.52, 6.51, 11.07], [3.03, 8.14, 11.79], [1.52, 9.76, 13.56], [-0.0, 8.13, 14.29], [1.52, 8.13, 15.21], [9.09, 9.76, 16.11], [1.52, 8.11, 16.98], [3.05, 8.11, 17.86], [1.54, 6.51, 18.67], [3.03, 4.88, 6.8], [4.55, 6.51, 7.46], [6.06, 3.25, 8.39], [4.55, 4.88, 9.26], [6.07, 3.25, 10.16], [4.55, 3.26, 11.07], [6.07, 4.88, 11.79], [4.55, 6.51, 13.56], [3.03, 4.88, 14.28], [4.55, 4.88, 15.2], [3.02, 3.26, 16.1], [4.55, 4.89, 16.97], [6.07, 4.87, 17.85], [4.52, 3.28, 18.57], [3.03, 8.14, 6.8], [4.55, 9.76, 7.46], [6.06, 6.51, 8.39], [4.55, 8.14, 9.26], [6.07, 6.51, 10.16], [4.55, 6.51, 11.07], [6.07, 8.14, 11.79], [4.55, 9.76, 13.56], [3.03, 8.13, 14.28], [4.55, 8.13, 15.2], [3.04, 6.51, 16.11], [4.55, 8.12, 16.97], [6.07, 8.13, 17.85], [4.56, 6.47, 18.62], [3.03, 1.63, 6.8], [4.55, 3.25, 7.46], [6.06, 9.76, 8.39], [4.55, 1.63, 9.26], [6.07, 9.76, 10.16], [4.55, 9.76, 11.07], [6.07, 11.39, 11.79], [4.55, 3.25, 13.56], [3.03, 1.63, 14.28], [4.55, 11.39, 15.2], [3.04, 9.76, 16.1], [4.55, 11.4, 16.97], [6.05, 11.41, 17.87], [4.54, 9.75, 18.58], [6.06, 4.88, 6.8], [7.58, 6.51, 7.46], [9.1, 3.25, 8.39], [7.58, 4.88, 9.26], [9.1, 3.25, 10.16], [7.58, 3.26, 11.07], [9.1, 4.88, 11.79], [7.58, 6.51, 13.56], [6.07, 4.88, 14.28], [7.59, 4.88, 15.2], [6.07, 3.26, 16.09], [7.59, 4.88, 16.96], [0.02, 1.62, 17.87], [7.6, 3.28, 18.59], [6.06, 8.14, 6.8], [7.58, 9.76, 7.46], [9.1, 6.51, 8.39], [7.58, 8.14, 9.26], [9.1, 6.51, 10.16], [7.58, 6.51, 11.07], [9.1, 8.14, 11.79], [7.58, 9.76, 13.56], [6.07, 8.14, 14.28], [7.58, 8.14, 15.21], [6.07, 6.51, 16.1], [7.58, 8.14, 16.98], [9.08, 8.15, 17.89], [7.59, 6.49, 18.56], [6.06, 11.39, 6.8], [7.58, 3.25, 7.46], [9.1, 9.76, 8.39], [7.58, 11.39, 9.26], [9.1, 9.76, 10.16], [7.58, 9.76, 11.07], [9.1, 11.39, 11.79], [7.58, 3.25, 13.56], [6.07, 11.39, 14.28], [7.58, 11.39, 15.21], [6.06, 9.76, 16.1], [7.58, 11.4, 16.99], [9.1, 11.39, 17.84], [7.53, 9.8, 18.61], [3.64, 3.19, 31.84], [4.53, 9.34, 30.31], [2.18, 5.97, 30.22], [2.48, 1.58, 30.35], [0.99, 9.15, 28.76], [3.29, 2.67, 28.2], [2.29, 6.13, 26.58], [4.56, 9.39, 26.58], [0.01, 7.76, 26.58], [3.29, 2.8, 24.53], [1.26, 9.43, 24.8], [4.0, 8.33, 22.16], [3.06, 4.82, 20.67], [2.87, 10.61, 23.03], [5.59, 12.02, 21.56], [8.19, 9.7, 31.84], [-0.02, 2.83, 30.31], [6.73, 2.72, 30.22], [7.03, 8.09, 30.35], [5.54, 5.9, 28.76], [7.84, 9.18, 28.2], [6.84, 2.88, 26.58], [0.01, 2.88, 26.58], [4.56, 4.51, 26.58], [7.44, 9.59, 24.65], [6.03, 6.07, 24.59], [1.15, 1.57, 21.46], [9.07, 11.43, 20.55], [6.44, 8.03, 23.05], [8.53, 8.18, 21.56]], "largest_force_eV_per_A": 0.038}, "notes_on_the_results": {"warnings": ["Ba₃SnO has few states at its Fermi level, which its faces, strain or doping can therefore move, and it's calculated without spin–orbit coupling. On this k-mesh its slab shows a gap of 0.29 eV, within which that level is unsure, and the standard errors allow half of it.", "The joined cell has rearranged, moving an atom of Sn in Ba₃SnO by 3.4 Å, and another search could end elsewhere.", "The crystals have begun to react or mix, and the values include that. These atoms have lost at least half of their shortest bonds to their own crystal, and are bonded to the other: 1 Ba of Ba₃SnO (from O to Ti).", "In the joined cell, through much of the slab of Ba₃SnO, some distances between neighbours have changed by about 0.4 Å beyond any strain, so it may no longer have the structure that is named."]}, "run_times": ["structure search with the learned potential PET-MAD and D3 (156 atoms): 298 s on 16 vCPUs (AMD EPYC).", "r²SCAN+rVV10 relaxation of a slab in our DFT code, 2 runs (30 to 156 atoms): 136 to 2,325 s each on 16 vCPUs (Intel Xeon).", "r²SCAN+rVV10 single point of a slab in our DFT code (156 atoms): 1,974 s on 60 vCPUs (Intel Xeon).", "r²SCAN+rVV10 relaxation of a slab in our DFT code (126 atoms): 92 s on 16 vCPUs (Intel Xeon).", "r²SCAN+rVV10 single point of a slab in our DFT code (126 atoms): 415 s on 16 vCPUs (Intel Xeon).", "r²SCAN+rVV10 single point of a slab in our DFT code (30 atoms): 373 s on 16 vCPUs (Intel Xeon)."]}